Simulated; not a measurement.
{"property": "adsorption energy", "adsorbate": "FeCp2", "adsorbate_name": "bis(cyclopentadienyl)iron", "adsorbate_formula": "C10H10Fe", "surface": "α-cristobalite SiO₂(101) with 4.9 single silanols per nm²", "series": ["Adsorption of compounds of Fe on α-cristobalite SiO₂(101) with 4.9 single silanols per nm², changing the ligands", "Adsorption of the compounds MCp2 on α-cristobalite SiO₂(101) with 4.9 single silanols per nm², changing the central atom M", "Adsorption of FeCp2 on the metals, nitrides and oxides that meet in selective deposition, changing the surface"], "definition": "The energy of the slab with one adsorbate, less those of the relaxed clean slab and the free adsorbate, so that a negative one means binding. It has no zero-point, thermal or spin–orbit term.", "method": "Plane-wave PAW DFT, with a dipole correction and Gaussian smearing of 0.01 eV, extrapolated to none. r²SCAN+rVV10 relaxed the slabs at a cutoff of 570 eV with the Γ point. rev-vdW-DF2, RPBE-D3, HSE06-D3 and ωB97M-V are self-consistent single points on those structures, at 510 eV (570 for ωB97M-V). D3 is the dftd3 library's, with zero damping for RPBE and Becke–Johnson damping for HSE06. The free adsorbate is in a box, at Γ, relaxed from a conformer that the learned potential OrbMol chose. The DFT code's cutoffs are the middle of a smooth edge, and its single points have its search for lower electronic states. The slab's runs have no spin, and that with the adsorbate was tested for a magnetic state.", "slab": "The slab was cut from the bulk crystal, with two sheets of tetrahedra. Its lowest layers are held at the bulk's places, and their cut bonds are capped with H. Its top was annealed with the learned potential PET-MAD-S 1.6, and r²SCAN+rVV10 then chose among several forms. Its cell has 64 O, 32 Si and 16 H, and one adsorbate on one side, which is 0.61 per nm².", "search": "The learned potential PET-MAD with D3 and another learned potential proposed poses from 240 starts and 48 further moves. DFT took a few steps in 14 trials, and went on to relax 4. The search was for the whole molecule, and didn't look for its reactions, whose products may lie much lower. A further search with PET-MAD, from 80 more starts, let the molecule's ligands slip on its metal, and DFT's trials include its best whole poses. Starts were put in contact, so a barrier may lie between the gas and a structure here.", "known_errors": "Against 14 measured energies of small molecules on hydroxylated silica, r²SCAN+rVV10 failed our check. It missed them by 0.51 eV on average (95% of their mean), mostly binding too strongly, and changes between like cases by 0.30 eV (326%). The other methods' errors in the energies were 83% in rev-vdW-DF2, 78% in RPBE-D3, 101% in HSE06-D3 and 93% in ωB97M-V. All but one of those cases set a powder against the best site of a small patch of glass, which has deep hollows and strained Si. They leave out additions across a Si–O bond, by a rule made after the first results. On quartz, the one crystal, r²SCAN+rVV10's error was 5%. None of those adsorbates had Fe. In 76 adsorptions of molecules on silicon and, less often, its oxide and nitride, mostly weak ones, the mean differences from our values corrected to CCSD(T) were 8% (0.05 eV) for r²SCAN+rVV10, 10% for rev-vdW-DF2, 12% for ωB97M-V, 15% for RPBE-D3 and 17% for HSE06-D3. In 70 random cases, two searches that were at least as thorough as this one differed by over 0.05 eV in five (by up to 1.2 eV, or about 50%), and in a sixth only one of them found a minimum with the molecule whole. So a lower structure is missed in a few per cent or more. In 25 cases, 1.3 to 2 times the area moved the energy by 0.02 eV on average (1%), and 0.19 at most. In 27 cases on nine crystalline faces, a slab half as thick again moved it by 0.01 eV on average (1%) and 0.08 at most, but on rutile TiO₂(110) the thickness moved it by up to 0.3 eV (12%).", "adsorption_energy_eV": {"r²SCAN+rVV10": -0.7, "rev-vdW-DF2": -0.55, "RPBE-D3": -0.57, "HSE06-D3": -0.74, "ωB97M-V": -0.75}, "agreement": "The 5 functionals agree on the sign. They span 0.20 eV, or 29% of r²SCAN+rVV10's value.", "log10_of_the_desorption_rate_per_s": {"about": "Only an estimate, which takes the binding energy for the barrier. Its prefactor of 1e16 per second is assumed, and could be off by two or three powers of ten. Each 0.1 eV of error in the energy is about another, and r²SCAN+rVV10 mostly binds too strongly, so the true rate is probably higher, and may lie outside the range. A reaction may come first.", "150 °C": {"r²SCAN+rVV10": 8, "range_over_the_functionals": [7, 9]}, "300 °C": {"r²SCAN+rVV10": 10, "range_over_the_functionals": [9, 11]}}, "in_r²SCAN+rVV10": {"geometry": {"about": "A bond here is a distance within 0.4 Å of the sum of two covalent radii, or 0.3 Å with H.", "binding": "No atom of it is within bonding distance of the surface, and it has no ordinary hydrogen bond.", "pair_that_comes_nearest_to_a_bond_ang": {"adsorbate Fe to surface H": 3.02}, "height_of_its_lowest_C_over_the_outermost_O_ang": 0.68, "its_most_changed_bonds_free_and_adsorbed_ang": {"Fe–C": [[2.028, 2.041], [2.028, 2.039], [2.028, 2.022], [2.028, 2.032]]}, "largest_move_in_the_slab_but_for_H_ang": {"O": 0.37}, "shortest_distance_to_its_periodic_images_ang": 7.61}, "parts_of_the_energy_eV": {"straining_the_slab": 0.2, "straining_the_adsorbate": 0.01, "joining_the_two_in_those_shapes": -0.91}, "rVV10's_term_within_the_whole_eV": -0.37, "bader_charges_e": {"net_on_the_adsorbate's_atoms": 0.03}, "dipole_of_the_free_adsorbate_debye": 0.0, "shift_of_the_vacuum_level_on_adsorption_eV": -0.46, "structure": {"about": "In Å, from the slab's nearest atom, with z along the outward normal.", "cell_ang": [[12.857, 0.0, 0.0], [-2.052, 12.692, 0.0], [0.0, 0.0, 29.0]], "adsorbate": ["Fe 2.33 0.02 1.92", "C 2.18 1.73 0.84", "C 2.85 0.70 0.09", "C 4.00 0.30 0.83", "C 4.05 1.08 2.03", "C 2.92 1.96 2.04", "H 1.27 2.23 0.55", "H 2.53 0.29 -0.85", "H 4.70 -0.47 0.54", "H 4.79 0.99 2.81", "H 2.67 2.65 2.82", "C 1.23 -0.36 3.59", "C 2.38 -1.20 3.54", "C 2.31 -1.97 2.34", "C 1.12 -1.60 1.65", "C 0.45 -0.61 2.42", "H 1.00 0.36 4.36", "H 3.17 -1.23 4.27", "H 3.06 -2.66 1.98", "H 0.81 -2.00 0.69", "H -0.48 -0.12 2.17"], "nearest_atoms_of_the_slab": ["H 0.00 0.00 0.00", "H 4.45 2.55 -0.27", "O 1.87 -1.60 -2.40", "O -0.58 -3.40 -0.98", "O 0.72 1.82 -2.00", "O 3.06 -3.19 -0.60", "O 3.21 1.88 -2.88", "H -0.82 -3.93 -0.22", "O 4.45 -1.45 -1.99", "O -0.78 0.22 -0.53", "H 2.89 -4.14 -0.61", "Si 3.20 -2.47 -2.05", "Si 1.75 2.56 -3.00", "O 4.81 3.04 -1.02", "Si -0.53 0.81 -2.03", "Si 4.72 2.29 -2.46", "O 5.56 0.92 -2.48", "Si 5.47 -0.63 -2.94", "O -0.29 -0.35 -3.13", "O 1.92 4.12 -2.59", "Si 0.69 -1.58 -3.50"]}}, "orbital_levels_from_the_vacuum_eV": {"about": "A thin slab's edges differ from a thick crystal's, and may be those of either face. An empty level within 1.2 eV of the vacuum is left out.", "r²SCAN+rVV10": {"clean_slab_over_the_whole_zone": {"highest_filled": -8.31, "lowest_empty": -1.59}, "free_adsorbate": {"highest_filled": -4.47}, "with_the_adsorbate_on_the_mesh": {"highest_filled": -4.67, "lowest_empty": -1.26, "shares_of_those_on_the_adsorbate": [1.0, 0.97]}}, "HSE06": {"clean_slab_over_the_whole_zone": {"highest_filled": -9.17, "lowest_empty": -1.4}, "free_adsorbate": {"highest_filled": -5.53}, "with_the_adsorbate_on_the_mesh": {"highest_filled": -5.71, "shares_of_those_on_the_adsorbate": [1.0]}}}, "runs_below": "They are those on the slab with its adsorbate, and any that ran out of memory. The references' had like inputs, and are left out with their warnings. The first steps were stopped after six on purpose, which the DFT code can call a failure.", "run_times": ["relaxations with a learned potential, and not DFT (133 atoms): 43 s on one shared H100.", "search for poses with the learned potential PET-MAD-S 1.6.0 and D3, 2 runs (133 atoms): 1,518 to 1,844 s each on 16 vCPUs (AMD EPYC, Intel Xeon).", "r²SCAN+rVV10 first steps from several poses in the DFT code, 4 runs (133 atoms): 231 to 605 s each on 8 vCPUs (AMD EPYC).", "r²SCAN+rVV10 relaxation, 6 runs (133 atoms): 50 to 394 s each on 8 vCPUs (AMD EPYC, Intel Xeon).", "r²SCAN+rVV10 single point, 2 runs (133 atoms): 358 to 442 s each on 8 vCPUs (AMD EPYC).", "rev-vdW-DF2 and RPBE single points (133 atoms): 74 s on 8 vCPUs (Intel Xeon).", "HSE06 single point (133 atoms): 24 s on one H200.", "ωB97M-V single point (133 atoms): 40 s on one H200."]}